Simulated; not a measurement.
{"formula": "Ag2Au6Sb", "space_group": "C2/m", "property": "plasma frequency and Fermi velocity", "method": {"name": "r²SCAN", "program": "The DFT code and BoltzTraP2 26.3.1", "known_error": "In our tests on 28 metals, its plasma frequencies missed the measured ones by 13% in the median and were mostly too high, most of all in the magnets Fe and FeSn, at 1.7 and 2.6 times the measured."}, "notes": ["BoltzTraP2 interpolated the bands from 7214 irreducible k-points. The sums over the Fermi surface are at 300 K, without spin–orbit coupling. The plasma frequency is Drude's, unscreened. All electrons are taken to have one mean free path λ, which isn't calculated. Correlations that make electrons heavier are left out."], "structure": {"cell": {"a": 7.482, "b": 8.167, "c": 5.598, "beta": 99.83}, "sites": [["Ag", "4i", 0.3383, 0, 0.8373], ["Au", "4g", 0, 0.1707, 0], ["Au", "8j", 0.1657, 0.3329, 0.6698], ["Sb", "2c", 0, 0, 0.5]], "relaxed_in": "r²SCAN", "starting_structure": "a calculated one from the Alexandria database"}, "values": {"plasma_frequency_eV": 5.76, "rms_fermi_velocity_1e5_m_per_s": 8.54, "resistivity_times_mean_free_path_1e-16_ohm_m2": 13.5, "lowest_plasma_frequency_eV": 5.73, "highest_plasma_frequency_eV": 5.83, "resistivity_times_mean_free_path_along_best_axis_1e-16_ohm_m2": 13.1, "resistivity_times_mean_free_path_along_worst_axis_1e-16_ohm_m2": 14.1}, "ground_state": {"method": "r²SCAN", "program": "dft", "energy_above_hull_meV_per_atom": 109, "magnetic_order": "none"}, "notes_on_the_results": {"notes": ["The plasma frequency is 5.83 eV along c, 5.74 along b and 5.73 normal to the bc plane, with a root mean square of 5.76. On their own k-mesh, these sums have 0.33 states per eV and atom at the Fermi level.", "The resistivity times λ is 13.1 × 10⁻¹⁶ Ω m² at 17° from c, 13.4 along b and 14.1 at 17° from the normal to the bc plane, with a harmonic mean of 13.5."]}, "run_times": {"this_property": ["r²SCAN single point with band energies, 18 runs (9 atoms, 270 k-points): from 12 s (bands at 144 k-points) to 35 s (bands at 887 k-points) on 16 vCPUs, summing to 6.1 min.", "BoltzTraP2, band interpolation and Boltzmann transport, 4 runs (9 atoms): from 10 s (4 bands, 144 irreducible k-points) to 42 s (4 bands, 2,661 irreducible k-points) on 4 vCPUs (Intel Xeon), summing to 77 s.", "BoltzTraP2, band interpolation and Boltzmann transport (9 atoms, 4 bands, 7,214 irreducible k-points): 2.2 min on 32 vCPUs (Intel Xeon).", "Together these used 2.9 vCPU-hours."]}}